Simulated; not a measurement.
{"fragment": "Ti(CH3)Cl3", "formula": "TiCH3Cl3", "covered_by": "CH3*, 12 in the cell, or 8.8 a nm²", "face": "γ-TiAl(110)", "about": "Part of a network of reactions for the thermal atomic layer deposition of TiAl on itself. The slab was cut from the crystal at rev-vdW-DF2's lattice (a = 2.808, c = 4.064 Å), and is 8.4 Å thick, with its lowest 57% of atoms held and Al outermost. Its indices are those of the usual four-atom cell, whose a is √2 times that one. In rev-vdW-DF2 it had the lowest surface energy, by only 1 to 3%, of 8 endings of 5 low-index faces that aren't polar, each in its smallest cell, at chemical potentials midway between those of the film's equilibria with its two neighbouring solids. In rev-vdW-DF2's tests of this slab with Cl, CO and an adatom, a finer k-mesh than the energies' moved an energy of adsorption by up to 0.02 eV (1.3%), a wider cell (where the site was the same) by 0.02 eV (1.4%), and more held layers by 0.09 eV (6.0%), where the percentages are of those energies' mean size. The film is taken to be this form of the crystal, though it may grow in another, or be amorphous. The clean slab has no moment in rev-vdW-DF2, but r²SCAN+rVV10 has a magnetic state that is 5 meV an atom lower, which isn't used.", "method": "Plane-wave PAW DFT in our DFT code. rev-vdW-DF2 made the structures and vibrations, from starts that learned potentials proposed, and r²SCAN+rVV10, optB88-vdW and RPBE are single points on those structures. optB88-vdW is close kin to rev-vdW-DF2, so their agreement shows little. RPBE has no dispersion, so it binds large fragments too weakly, to the slab and to each other. A star marks what is adsorbed. Energies are electronic, with no zero-point energy unless they say so. PET-MAD ran with D3 dispersion. The slab is Al48Ti36, with its lowest 48 atoms held, in a cell of 1.37 nm² by 30 Å, with a dipole correction. Its k-mesh is 2×2 shifted for structures and 3×3 for energies, which are extrapolated from a Gaussian smearing of 0.2 eV. Each energy had a search for lower electronic states. rev-vdW-DF2's also tested for a magnet, and the other methods have spin only where it found one. In a bond or a structure the slab's atoms are marked (s) and the layer's (l), and z is from the slab's highest atom under the layer alone. Atoms count as bonded within 1.22 times the sum of their covalent radii plus 0.1 Å, and hollows of different stacking aren't told apart. Wavenumbers are with the slab held still, so by the reduced mass the stretch of a bond to one of its atoms is too low, by up to about half where that atom is much the lighter. The layer is held still too, so the stretch of a heavy atom's bond to one of its light atoms can be several times too low. The layer's copies are spectators, and whatever the equation names is added to them. Every structure has that same count, which stay whole on the slab but are arranged anew, and its energy is taken against the layer alone, as its own search arranged it, which needn't be the lowest way. What is added can squeeze the spectators into the rest of a small cell, which can cost more than on a wide face at this coverage. Only a metal atom that is added, bare or in a complex, may bond to spectators, and not if one of its ligands is their like. Any other bond to one counts as another species, and so as another step. Whether such a layer would form, or last at a process's temperature, isn't tested here.", "the_layer_alone_in_rev-vdW-DF2": {"copies_by_their_bonds": {"C to 1 Al": 10, "C to 1 Al and 2 Ti; H to 1 Ti (×2)": 2}, "it_rebuilds_the_face": "It moves atoms of the slab by up to about 1.5 Å."}, "known_errors": ["Against 9 binding energies of H, O and small molecules on Ru, Rh and Ir, derived from measurements, the mean absolute error was 0.33 eV (29% of the mean size) in rev-vdW-DF2, 0.49 (43%) in r²SCAN+rVV10, 0.33 (29%) in optB88-vdW and 0.29 (25%) in RPBE. In rev-vdW-DF2, all of them were too strong. RPBE's error is mostly that of NH₃ and two alkanes, which it binds too weakly or not at all. In rev-vdW-DF2, 7 differences between them of over 0.2 eV (0.61 on average) were 25% off, and 100% had the right sign. So rev-vdW-DF2 missed our pass mark (0.2 eV and 25%, with differences under 50% off and 85% right in sign). Trends between faces are barely tested. No measured case had a halogen, a precursor or a large ligand, or was on Mo or a compound.", "In all 26 whole reactions that were checked against tabulated enthalpies (of metal halides, carbonyls and RuO₄), all four methods put the way from the gaseous precursor to the film too far uphill, by a mean 1.6 to 1.9 eV a molecule (47% to 57% of the mean size). Their spread doesn't show this error, and how it's shared among the steps is unknown.", "That check is of clean faces. Among spectators only two values were checked, water's binding among O on Ru and CO's barrier to burning among O on Rh (with 0.44 of a layer, against the measured 0.5), and the mean absolute error was 0.18 eV (20% of the mean size) in rev-vdW-DF2, 0.33 (37%) in r²SCAN+rVV10, 0.18 (21%) in optB88-vdW and 0.27 (30%) in RPBE. These are too few for a pass.", "A lower arrangement may exist. A fragment that is no step's reactant has seldom had such a start.", "Of 161 random states and tops on covered faces, a search twice as long from another seed found one lower by over 0.1 eV for 29 (18%), by 1.12 eV at most, and only a higher one for 25. It found one for 1 of the 2 that had none.", "In 14 random cases with no spin in the narrower cells, VASP's r²SCAN+rVV10 gave the saddles' heights over their two ends within 0.008 eV of this program's on average (1.0% of their mean size), and 0.04 eV at worst."], "search": "The learned potential PET-MAD relaxed 112 starts, and then 64 changes to the lowest. The starts brought the free molecule down onto the layer or into a hole in it, or took its poses from the clean face, so a lower form may lie behind a barrier. Some were set aside, as two spectators came within bonding distance (38 starts); one of the slab's atoms left its site (4 starts); a spectator broke up (2 starts). Another learned potential relaxed the lowest again. DFT relaxed 5 of the proposed structures. The given state is from one that was taken from the path of a step.", "reaction": "Ti(CH3)Cl3(g) → Ti(CH3)Cl3*", "its_energy_eV": {"covered": {"rev-vdW-DF2": -1.17, "r²SCAN+rVV10": -1.54, "optB88-vdW": -0.98, "RPBE": 1.81, "range": "3.35 eV, 244% of their mean size (0.56 eV without RPBE)", "signs": "differ, but only by RPBE's"}, "clean": {"rev-vdW-DF2": -2.36, "r²SCAN+rVV10": -2.51, "optB88-vdW": -2.39, "RPBE": -1.13}}, "rise_from_the_clean_face_eV": {"rev-vdW-DF2": 1.19, "r²SCAN+rVV10": 0.97, "optB88-vdW": 1.4, "RPBE": 2.94, "range": "1.97 eV, 121% of their mean size (0.43 eV without RPBE)", "signs": "agree"}, "in_rev-vdW-DF2": {"bonded": "Ti to 4 Al and 1 Ti; C to 1 Al; Cl to 1 Al (×3)", "bonded_on_the_clean_face": "Ti to 4 Al and 1 Ti; C to 1 Al; Cl to 1 Al (×3)", "bonds_to_the_slab_Å": {"Ti1–Ti(s)": [2.72], "Ti1–Al(s)": [2.77, 2.82, 2.86, 2.95], "C2–Al(s)": [2.19], "Cl6–Al(s)": [2.44], "Cl7–Al(s)": [2.46], "Cl8–Al(s)": [2.38]}, "own_bonds_Å": {"Ti1–C2": 2.29, "C2–H3": 1.11, "C2–H4": 1.1, "C2–H5": 1.1, "Ti1–Cl6": 2.35, "Ti1–Cl7": 2.35, "Ti1–Cl8": 2.45}, "bader_charge_e": -1.57, "bader_charges_e": {"Ti1": 1.26, "C2": -0.7, "H3": 0.01, "H4": 0.03, "H5": 0.01, "Cl6": -0.71, "Cl7": -0.7, "Cl8": -0.76}, "work_function_eV": {"the_layer_alone": 4.75, "with_it": 4.5}, "to_the_nearest_spectators_Å": ["H5–H(l) 2.10", "H5–H(l) 2.16", "H4–C(l) 2.35"], "structure_Å": "Ti1 0.00 0.00 0.70; C2 1.48 -1.59 1.45; H3 0.97 -1.08 2.29; H4 2.53 -1.49 1.75; H5 1.17 -2.63 1.55; Cl6 -1.57 -1.48 1.65; Cl7 1.59 1.41 1.71; Cl8 -1.58 1.69 1.53; Ti(s) -0.05 0.03 -2.02; Al(s) 1.94 -1.41 -0.68; Al(s) -2.06 -1.37 -0.74; Al(s) 1.96 1.43 -0.73; Al(s) -2.08 1.47 -0.79; H(l) 0.55 -3.20 -0.38; H(l) 2.05 -4.47 2.28; C(l) 4.82 -0.98 1.93"}, "doubts": ["Some of these results are doubtful; see the notes after them."], "notes_on_the_results": {"doubts": ["Ti(CH3)Cl3*, with the layer, moves an atom of the slab by about 1.68 Å, so it doesn't simply lie on the face as that was cut.", "The layer itself may not last. In rev-vdW-DF2 a structure of it in which one of the slab's atoms left its site lay 0.18 eV lower, and was set aside."]}, "run_times": ["a search for a fragment's layers with the learned potential PET-MAD (172 atoms): 9,040 s on 16 vCPUs (AMD EPYC).", "anneals by molecular dynamics, and relaxations with a learned potential, and not DFT (132 atoms): 129 s on one shared H100.", "relaxations with a learned potential, and not DFT, 2 runs (132 to 140 atoms): 1 to 3 s each on one shared H100.", "rev-vdW-DF2 relaxation of a slab in our DFT code, 10 runs (132 to 140 atoms): 113 to 806 s each on 16 vCPUs (AMD EPYC, Intel Xeon).", "rev-vdW-DF2 single point on a slab in our DFT code, with a search for lower electronic states, 7 runs (132 to 140 atoms): 31 to 504 s each on 16 vCPUs (AMD EPYC, Intel Xeon).", "a search for a fragment's poses with the learned potential PET-MAD (92 atoms): 930 s on 16 vCPUs (AMD EPYC).", "a search for a fragment's poses among spectators with the learned potential PET-MAD (140 atoms): 3,014 s on 16 vCPUs (Intel Xeon).", "r²SCAN+rVV10 single point on a slab in our DFT code, with a search for lower electronic states, 4 runs (132 to 140 atoms): 213 to 607 s each on 16 vCPUs (AMD EPYC, Intel Xeon).", "optB88-vdW single point on a slab in our DFT code, with a search for lower electronic states, 3 runs (132 to 140 atoms): 51 to 298 s each on 16 vCPUs (AMD EPYC, Intel Xeon).", "RPBE single point on a slab in our DFT code, with a search for lower electronic states, 3 runs (132 to 140 atoms): 41 to 148 s each on 16 vCPUs (AMD EPYC, Intel Xeon).", "rev-vdW-DF2 force constants of an adsorbate by finite differences in our DFT code, 2 runs (140 atoms): 655 to 825 s each on 16 vCPUs (Intel Xeon).", "rev-vdW-DF2 relaxation with a molecule's height held in our DFT code, with the learned potential PET-MAD choosing the steps (140 atoms): 1,130 s on 16 vCPUs (Intel Xeon).", "rev-vdW-DF2 single point on a slab in our DFT code, with a search for lower electronic states (140 atoms): 182 s on 32 vCPUs (AMD EPYC).", "optB88-vdW single point on a slab in our DFT code, with a search for lower electronic states (140 atoms): 463 s on 32 vCPUs (Intel Xeon).", "RPBE single point on a slab in our DFT code, with a search for lower electronic states (140 atoms): 522 s on 32 vCPUs (AMD EPYC)."]}